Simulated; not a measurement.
{"formula": "Gd4PtSi3", "space_group": "Pm", "property": "relaxed structure and formation energy", "method": {"name": "r²SCAN", "program": "dft", "known_error": "On alloys and other crystals with few anions or none in our tests, it missed measured formation enthalpies by 0.05 eV per atom and volumes by 1.5% on average. Its competing phases and elements may have used any of our builds. Put on one zero, their energies agreed within 0.13 meV per atom in nine of ten, but about one magnetic run in fifty ended in another state."}, "notes": ["A learned potential took the relaxation's first steps, and DFT finished it. No distortion of lower symmetry was looked for, except any that an order of spins or orbitals brings, so the crystal may be unstable against one.", "The values with spin–orbit coupling rest on a further run, with no atom moved and the spins started along c. All the others leave it out.", "The hull is built from a list of measured and predicted phases of these elements, in the same method. Most of those were relaxed by a learned potential and then loosely by DFT, which in a few left the potential's cell as it was.", "In our tests the cohesive energies of 22 transition metals missed by 0.4 eV per atom on average, and a compound carries its elements' errors in proportion.", "The states at the Fermi level are averaged over about 0.1 eV.", "A label such as Gd1 counts that element's sites, in the structure's order.", "The formation energy is relative to ferromagnetic hcp Gd, fcc Pt and diamond Si.", "Our list of phases has no other structure of this formula, so none was compared.", "r²SCAN can choose the wrong magnetic order in a metal."], "caution": "Some of these results are doubtful; see the notes after them.", "values": {"formation_energy_eV_per_atom": -0.92, "energy_above_hull_meV_per_atom": 37, "cohesive_energy_eV_per_atom": 5.39, "band_gap_eV": 0.0, "states_at_fermi_level_per_eV_per_atom": 0.54, "unenhanced_sommerfeld_coefficient_mJ_per_K2_per_mol_of_atoms": 1.27, "density_g_per_cm3": 8.27, "volume_Å3_per_atom": 22.8, "magnetic_order": "ferromagnetic", "kind_of_order_is_decided_in_this_method": false, "net_moment_μB_per_formula_unit": 30.12, "formation_energy_with_spin_orbit_eV_per_atom": -0.92, "band_gap_with_spin_orbit_eV": 0.0, "states_at_fermi_level_with_spin_orbit_per_eV_per_atom": 0.56, "dimensions_of_bonding": 3, "is_polar": true, "nearest_neighbours_Å": {"Si–Si": 2.47, "Pt–Si": 2.57, "Gd–Pt": 2.92, "Gd–Si": 2.97}, "neighbours": {"Gd1": "6 Si at 2.97 to 3.11 Å, 1 Pt at 3.20 Å and 6 Gd (2 at 3.71, 2 at 3.72 and 2 at 3.78 Å)", "Gd2": "5 Si (2 at 3.00, 2 at 3.04 and 1 at 3.14 Å), 2 Pt at 3.05 and 3.11 Å and 6 Gd (2 at 3.64, 2 at 3.65 and 2 at 3.71 Å)", "Gd3 and Gd4": "2 Pt at 2.92 to 2.95 Å, 5 Si at 3.06 to 3.19 Å and 6 Gd at 3.64 to 3.78 Å", "Pt": "2 Si at 2.57 Å (102° apart) and 7 Gd at 2.92 to 3.20 Å", "Si1 and Si3": "2 Si at 2.47 Å (108° apart) and 7 Gd at 3.04 to 3.19 Å", "Si2": "2 Pt at 2.57 Å (102° apart) and 7 Gd at 2.97 to 3.15 Å"}, "shortest_distances_of_other_pairs_Å": {"Pt–Pt": 3.99}, "lowest_mixture_of_other_formulas": [{"formula": "GdSi", "space_group": "Cmcm", "share_of_atoms": 0.75, "formation_energy_eV_per_atom": -0.85, "structure_is_by_analogy": true}, {"formula": "GdPt", "space_group": "Pnma", "share_of_atoms": 0.25, "formation_energy_eV_per_atom": -1.279, "structure_is_from": "the Materials Project"}], "energy_above_that_mixture_meV_per_atom": 37}, "structure": {"cell": {"a": 5.786, "b": 3.995, "c": 7.893, "beta": 91.16}, "sites": [["Gd", "1a", 0, 0, 0], ["Gd", "1a", 0.2644, 0, 0.4942], ["Gd", "1b", 0.5043, 0.5, 0.1522], ["Gd", "1b", 0.7599, 0.5, 0.6304], ["Pt", "1a", 0.7547, 0, 0.36], ["Si", "1a", 0.4974, 0, 0.8567], ["Si", "1b", 0.0081, 0.5, 0.2787], ["Si", "1b", 0.2646, 0.5, 0.785]], "relaxed_in": "r²SCAN", "before_relaxation": {"source": "a calculated one from the Open Quantum Materials Database", "space_group": "Pm", "cell": {"a": 5.821, "b": 3.965, "c": 7.907, "beta": 90.89}, "sites": [["Gd", "1a", 0, 0, 0], ["Gd", "1a", 0.2696, 0, 0.4969], ["Gd", "1b", 0.5067, 0.5, 0.1543], ["Gd", "1b", 0.7606, 0.5, 0.6311], ["Pt", "1a", 0.7534, 0, 0.3599], ["Si", "1a", 0.5051, 0, 0.8615], ["Si", "1b", 0.0177, 0.5, 0.2808], ["Si", "1b", 0.2584, 0.5, 0.785]]}}, "notes_on_the_results": {"notes": ["The GdSi in the mixture lies 12 meV per atom below a measured form, which is in space group Pnma (COD 9007791).", "The relaxed crystal is itself among the listed phases, one from OQMD.", "The magnetic order is undecided, since the lowest states are too close to rank with confidence."]}, "run_times": {"relaxation_and_ground_state": ["The learned potential PET-OMat, first guess at the structure, which DFT may not use (8 atoms): 7 s on 4 vCPUs (Intel Xeon).", "r²SCAN single point, 11 runs (8 atoms, spin-polarised): from 29 s (48 k-points) to 89 s (192 k-points, light settings) on 4 vCPUs (Intel Xeon), summing to 9.5 min.", "r²SCAN single point, 32 runs (spin-polarised): from 14 s (16 atoms, 90 k-points, light settings) to 1.7 min (16 atoms, 270 k-points) on 16 vCPUs, summing to 22 min.", "r²SCAN relaxation, 2 runs (spin-polarised): 70 s (16 atoms, 100 k-points, 5 steps) and 89 s (8 atoms, 210 k-points, 7 steps) on 16 vCPUs (Intel Xeon).", "r²SCAN single point with band energies (8 atoms, 540 k-points, bands at 358 k-points, spin-polarised): 80 s on 16 vCPUs (Intel Xeon).", "r²SCAN single point with density of states (8 atoms, 96 k-points, 768-point k-mesh for the density of states, spin-polarised): 28 s on 16 vCPUs (Intel Xeon).", "r²SCAN+SOC single point with density of states (8 atoms, 96 k-points, 768-point k-mesh for the density of states): 51 s on 16 vCPUs (AMD EPYC).", "Together these used 8.0 vCPU-hours."]}}